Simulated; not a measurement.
{"material": "amorphous SiO₂/largely crystalline HfO₂ with an oxide layer of 75% B and 25% P", "family": "dipole layers between amorphous silica and largely crystalline hafnia", "design": {"dopant": "P", "codopant": "B", "share": 75}, "added_cations_1e14_per_cm2": {"B": 5.44, "P": 1.81}, "method": "Learned potentials made this structure. NEP89 quenched the two films, and PET-MAD relaxed them, and then, with every mass set to 25 u, melted the middle of the stack at 5000 K, held it at 3200 K for 4.5 ps, cooled it to 1400 K in 9 ps and then to 100 K, and relaxed it. r²SCAN at 500 eV (PAW, Γ point, dipole correction) then relaxed it for up to 12 steps, towards 0.12 eV/Å. Atoms tagged 0 stayed where the potentials put them, and those tagged 2 moved as one body. The undoped stacks' and crystalline oxides' values were calculated beforehand in the DFT code, with the same PAW files. A threshold shift is the vacuum step of a blank, which is the same stack with a layer of HfO₂, less this stack's. In trials with P alone, no chain of bonds joined the silica to the hafnia in 3 of 16 cells. The shift of such a cell is that of two separate faces with the oxide between them, and not of a bonded gate stack.", "check_against_measurements": "This method missed its check: for six elements, differences between mean shifts were 0.32 V off, where 0.25 was allowed and predicting no change gives 0.44. That supports a large change's direction, and not its size. The other quantities are unchecked. No measured shift was compared for B. No measured shift was compared for P.", "limits": "There is no silicon channel, gate metal or fixed charge, and the layer was put at the interface by hand. The potentials have no explicit long-range electrostatics. PET-MAD's energies favour large dipoles more than r²SCAN's do, so it probably exaggerates differences between layers. The slab's free faces can set its gap. The melt's height is fixed by an assumed volume for each oxide, which the added thickness mostly repeats.", "note": "This is one small glass. Its step scatters from glass to glass by 0.6 to 1.2 V, depending on the layer, so only the mean of many is a prediction. A state's shares are as the DFT code divides it among the atoms, and another division would give other shares.", "zero_of_the_shifts": "The blank only adds HfO₂ to HfO₂, which should shift nothing, yet its vacuum step lies 0.26 ± 0.05 V from that of the stack with no layer, for an unknown cause. So the zero of these shifts is unsure by about that much, and those from the blank were mostly more negative than the measured ones.", "threshold_shift_of_all_cells_V": {"mean": -0.31, "standard_error": 0.099, "cells": 124, "mean_from_the_stack_with_no_layer": -0.061}, "r2SCAN": {"vacuum_step_hafnia_less_silica_eV": -0.523, "slab_gap_eV": 3.381, "highest_filled_state_shares": {"O": 0.96, "Si": 0.0, "Hf": 0.01, "B": 0.0, "P": 0.03}, "lowest_empty_state_shares": {"O": 0.69, "Si": 0.3, "Hf": 0.0, "B": 0.01, "P": 0.0}, "threshold_shift_V": -1.069, "largest_force_left_eV_per_angstrom": 0.198, "dopants": {"B": {"effective_coordination_number": 2.89, "oxygen_bond_angstrom": 1.365, "share_of_its_oxygens_on_Si": 0.07, "share_of_its_oxygens_on_Hf": 0.6}, "P": {"effective_coordination_number": 3.88, "oxygen_bond_angstrom": 1.537, "share_of_its_oxygens_on_Si": 0.12, "share_of_its_oxygens_on_Hf": 0.38}}, "Si_O_Si_bridges": 47, "oxygens_on_one_Si": 2, "O_O_bonds": 0}, "structure_from_the_learned_potentials": {"cell_angstrom": [10.5, 10.5, 29.0], "elements": "O O O Si O Si O Si O O O Si Si O Si O Si O O Si O O O Si Si O O O Si Si O Si O Si O Si O Si O Si O O Si O Si O O O O Si O O O O O O O O O O Si O Si O Si O O O O O Si O O O O O Hf O Hf Hf Hf Hf O O O O Hf O O Hf O O Hf O O Hf O O Hf O O O Hf O O O O Hf O Hf Hf O O O Hf O Hf O Hf O Hf O O Hf O O O O O O O O O O Hf Hf O Hf O Hf O O Hf O O O O B B P O O B O O P B O O B O B O O O O", "tags": "0001011001011100000101101101110001101010100110110100101011000011010100011111211122112121222222122211211121212212221112121112222121121121221221121111111111111111111111", "positions_angstrom": [[5.747, 2.725, 7.588], [1.735, 3.892, 5.619], [0.318, 4.396, 7.765], [6.258, 3.07, 9.106], [6.294, 5.914, 7.448], [4.422, 4.0, 11.438], [1.085, 3.765, 9.99], [0.259, 4.372, 6.138], [9.318, 0.576, 5.357], [8.067, 5.538, 12.065], [5.131, 6.697, 5.352], [9.915, 8.673, 11.209], [0.554, 5.056, 9.187], [0.945, 2.116, 11.958], [8.843, 1.992, 6.017], [10.344, 5.91, 5.735], [7.461, 5.685, 8.55], [9.013, 8.357, 5.997], [1.593, 8.544, 7.721], [6.773, 9.034, 11.024], [6.5, 4.325, 5.397], [5.733, 9.038, 9.756], [0.048, 9.972, 11.987], [5.953, 2.95, 5.998], [1.675, 7.908, 9.192], [6.428, 7.74, 11.966], [3.918, 0.04, 8.584], [9.765, 5.578, 10.06], [9.637, 5.767, 11.682], [4.312, 8.969, 8.949], [9.634, 3.344, 5.528], [9.035, 6.769, 6.199], [1.346, 0.962, 8.39], [1.305, 3.681, 11.579], [7.504, 5.289, 18.152], [6.416, 5.857, 5.818], [0.381, 8.459, 9.949], [2.049, 9.017, 6.239], [6.924, 1.936, 10.101], [10.226, 0.905, 8.42], [6.931, 6.389, 9.895], [4.352, 7.884, 7.69], [3.193, 3.701, 6.347], [1.61, 6.286, 9.128], [6.677, 6.195, 11.491], [0.735, 9.336, 5.381], [3.084, 8.387, 9.867], [5.399, 5.249, 11.859], [9.304, 1.963, 7.586], [7.353, 1.424, 11.578], [8.743, 6.346, 7.772], [9.842, 10.011, 7.694], [3.712, 6.113, 15.307], [4.4, 3.028, 5.434], [8.381, 8.943, 10.689], [3.531, 5.275, 6.828], [4.946, 3.631, 9.927], [2.83, 4.268, 11.714], [7.236, 1.981, 5.682], [2.794, 10.474, 6.346], [9.833, 9.723, 6.094], [7.792, 6.409, 5.244], [10.313, 1.016, 11.526], [8.872, 1.41, 12.12], [3.943, 6.858, 6.454], [9.907, 1.02, 9.966], [7.516, 4.09, 8.867], [9.982, 7.306, 12.093], [2.828, 7.73, 5.641], [3.059, 2.506, 7.469], [2.815, 0.906, 7.699], [6.637, 10.484, 11.799], [2.236, 7.789, 20.12], [9.136, 3.58, 16.102], [3.938, 8.46, 18.348], [7.586, 10.489, 17.806], [0.457, 5.575, 23.326], [6.979, 2.626, 12.675], [9.097, 4.109, 18.492], [0.343, 1.387, 19.679], [2.208, 8.24, 22.221], [7.456, 5.576, 23.326], [9.362, 7.975, 16.509], [9.242, 0.192, 19.716], [7.457, 6.828, 21.742], [7.878, 1.875, 14.956], [9.206, 8.239, 22.224], [4.173, 5.762, 17.851], [7.454, 4.104, 21.938], [5.703, 2.988, 22.228], [0.455, 9.354, 21.938], [9.205, 4.428, 23.753], [7.458, 0.324, 23.332], [7.454, 1.577, 21.75], [9.861, 1.296, 16.062], [0.456, 0.323, 23.332], [5.711, 9.676, 23.753], [2.206, 4.426, 23.756], [5.769, 4.155, 18.27], [2.066, 0.252, 20.114], [7.459, 9.357, 21.935], [7.39, 8.046, 18.247], [7.413, 6.639, 19.673], [2.292, 2.886, 20.01], [5.701, 1.62, 23.704], [8.908, 5.895, 15.509], [2.204, 6.868, 23.694], [0.369, 6.689, 19.57], [5.706, 6.871, 23.696], [3.955, 5.576, 23.324], [5.767, 9.243, 17.64], [3.953, 4.102, 21.936], [9.204, 9.675, 23.756], [9.208, 1.618, 23.704], [2.184, 9.382, 18.692], [5.722, 7.929, 20.143], [3.813, 1.381, 16.263], [2.204, 1.616, 23.707], [9.08, 9.127, 18.204], [5.704, 4.43, 23.75], [4.023, 1.478, 19.551], [5.572, 0.195, 19.335], [10.056, 5.922, 17.624], [2.204, 2.985, 22.231], [0.456, 6.827, 21.741], [3.956, 6.828, 21.741], [2.209, 9.674, 23.751], [9.261, 5.406, 20.001], [9.208, 6.869, 23.698], [9.179, 2.696, 20.065], [0.603, 3.238, 18.489], [0.456, 1.576, 21.749], [0.557, 8.305, 18.35], [3.526, 1.623, 14.226], [9.204, 2.988, 22.23], [4.115, 6.838, 19.618], [3.953, 1.577, 21.749], [5.709, 8.24, 22.222], [9.176, 7.961, 20.029], [3.958, 0.323, 23.331], [3.961, 9.356, 21.938], [1.8, 5.174, 19.376], [7.39, 1.26, 19.453], [0.456, 4.103, 21.939], [0.539, 0.307, 17.813], [7.461, 2.796, 18.134], [4.375, 2.665, 17.763], [9.477, 6.652, 16.573], [8.992, 2.227, 15.743], [6.994, 2.878, 14.174], [5.52, 7.458, 16.524], [5.652, 5.423, 19.862], [0.635, 1.048, 16.627], [3.248, 0.439, 17.943], [5.727, 4.897, 16.319], [4.75, 6.126, 16.348], [1.61, 3.85, 19.243], [0.209, 4.687, 12.316], [1.748, 1.417, 16.05], [8.544, 4.64, 15.38], [4.583, 2.663, 12.343], [4.446, 2.313, 13.64], [7.588, 4.272, 14.414], [5.157, 10.461, 16.206], [5.528, 2.717, 14.594], [5.67, 2.696, 20.047]]}, "structure_after_r2SCAN": {"cell_angstrom": [10.5, 10.5, 29.0], "elements": "O O O Si O Si O Si O O O Si Si O Si O Si O O Si O O O Si Si O O O Si Si O Si O Si O Si O Si O Si O O Si O Si O O O O Si O O O O O O O O O O Si O Si O Si O O O O O Si O O O O O Hf O Hf Hf Hf Hf O O O O Hf O O Hf O O Hf O O Hf O O Hf O O O Hf O O O O Hf O Hf Hf O O O Hf O Hf O Hf O Hf O O Hf O O O O O O O O O O Hf Hf O Hf O Hf O O Hf O O O O B B P O O B O O P B O O B O B O O O O", "tags": "0001011001011100000101101101110001101010100110110100101011000011010100011111211122112121222222122211211121212212221112121112222121121121221221121111111111111111111111", "positions_angstrom": [[5.747, 2.725, 7.588], [1.735, 3.892, 5.619], [0.318, 4.396, 7.765], [6.259, 3.056, 9.116], [6.294, 5.914, 7.448], [4.364, 3.984, 11.516], [1.008, 3.757, 9.989], [0.259, 4.372, 6.138], [9.318, 0.576, 5.357], [8.041, 5.532, 12.072], [5.131, 6.697, 5.352], [9.894, 8.69, 11.211], [0.518, 5.064, 9.193], [0.918, 2.135, 11.964], [8.843, 1.992, 6.017], [10.344, 5.91, 5.735], [7.461, 5.685, 8.55], [9.013, 8.357, 5.997], [1.593, 8.544, 7.721], [6.768, 9.003, 11.003], [6.5, 4.325, 5.397], [5.732, 9.021, 9.734], [-0.04, 10.004, 12.012], [5.953, 2.95, 5.998], [1.663, 7.917, 9.202], [6.406, 7.727, 11.956], [3.918, 0.04, 8.584], [9.726, 5.603, 10.051], [9.604, 5.782, 11.68], [4.305, 8.967, 8.947], [9.634, 3.344, 5.528], [9.035, 6.769, 6.199], [1.346, 0.962, 8.39], [1.264, 3.704, 11.576], [6.734, 5.015, 18.347], [6.416, 5.857, 5.818], [0.394, 8.504, 9.97], [2.049, 9.017, 6.239], [6.95, 1.865, 10.011], [10.226, 0.905, 8.42], [6.904, 6.362, 9.899], [4.352, 7.884, 7.69], [3.193, 3.701, 6.347], [1.574, 6.296, 9.133], [6.646, 6.176, 11.502], [0.735, 9.336, 5.381], [3.081, 8.38, 9.862], [5.369, 5.233, 11.889], [9.304, 1.963, 7.586], [7.318, 1.397, 11.514], [8.743, 6.346, 7.772], [9.842, 10.011, 7.694], [2.877, 5.855, 15.526], [4.4, 3.028, 5.434], [8.368, 8.917, 10.65], [3.531, 5.275, 6.828], [4.974, 3.526, 10.041], [2.772, 4.346, 11.624], [7.236, 1.981, 5.682], [2.794, 10.474, 6.346], [9.833, 9.723, 6.094], [7.792, 6.409, 5.244], [10.273, 1.05, 11.536], [8.822, 1.511, 12.072], [3.943, 6.858, 6.454], [9.909, 1.01, 9.964], [7.516, 4.09, 8.867], [9.952, 7.32, 12.084], [2.828, 7.73, 5.641], [3.059, 2.506, 7.469], [2.815, 0.906, 7.699], [6.638, 10.452, 11.767], [1.455, 7.485, 20.356], [8.494, 3.458, 16.304], [3.161, 8.145, 18.589], [6.788, 10.21, 18.045], [-0.342, 5.241, 23.563], [6.758, 2.554, 12.57], [8.321, 3.837, 18.713], [-0.42, 1.111, 19.912], [1.409, 7.905, 22.459], [6.657, 5.242, 23.563], [8.66, 7.81, 16.764], [8.486, -0.084, 19.921], [6.658, 6.494, 21.98], [7.778, 1.772, 14.75], [8.407, 7.905, 22.462], [3.383, 5.466, 18.046], [6.655, 3.77, 22.176], [4.904, 2.654, 22.465], [-0.344, 9.02, 22.176], [8.406, 4.094, 23.991], [6.658, -0.011, 23.569], [6.655, 1.243, 21.988], [9.27, 1.216, 16.443], [-0.343, -0.012, 23.57], [4.912, 9.342, 23.991], [1.407, 4.092, 23.993], [5.002, 3.878, 18.426], [1.305, -0.041, 20.358], [6.66, 9.023, 22.172], [6.58, 7.751, 18.475], [6.607, 6.33, 19.906], [1.503, 2.59, 20.24], [4.902, 1.286, 23.942], [8.368, 5.779, 15.674], [1.405, 6.534, 23.931], [-0.418, 6.42, 19.824], [4.907, 6.537, 23.933], [3.156, 5.241, 23.561], [4.964, 8.954, 17.86], [3.154, 3.768, 22.173], [8.405, 9.34, 23.994], [8.408, 1.284, 23.942], [1.424, 9.106, 18.936], [4.918, 7.59, 20.38], [3.097, 1.095, 16.463], [1.404, 1.282, 23.944], [8.256, 8.842, 18.486], [4.904, 4.096, 23.987], [3.266, 1.175, 19.783], [4.807, -0.111, 19.589], [9.304, 5.727, 17.884], [1.405, 2.651, 22.468], [-0.343, 6.493, 21.978], [3.157, 6.494, 21.978], [1.409, 9.339, 23.989], [8.473, 5.103, 20.226], [8.409, 6.535, 23.935], [8.39, 2.4, 20.284], [-0.171, 2.983, 18.722], [-0.343, 1.241, 21.986], [-0.259, 8.086, 18.686], [3.156, 1.94, 14.555], [8.405, 2.654, 22.467], [3.307, 6.51, 19.842], [3.154, 1.242, 21.986], [4.91, 7.905, 22.459], [8.348, 7.65, 20.278], [3.159, -0.011, 23.569], [3.162, 9.021, 22.175], [1.03, 4.895, 19.649], [6.608, 0.993, 19.68], [-0.343, 3.768, 22.176], [-0.088, 0.06, 18.06], [6.7, 2.518, 18.336], [3.622, 2.364, 17.968], [8.818, 6.49, 16.82], [8.546, 2.131, 15.865], [6.787, 2.752, 14.08], [4.708, 7.185, 16.726], [4.855, 5.095, 20.05], [0.013, 0.725, 16.851], [2.547, 0.134, 18.181], [4.924, 4.626, 16.473], [3.935, 5.851, 16.545], [0.832, 3.575, 19.493], [0.165, 4.702, 12.302], [1.095, 0.887, 16.114], [8.056, 4.525, 15.498], [4.311, 2.747, 12.57], [4.17, 2.405, 13.889], [7.285, 4.174, 14.373], [4.422, 10.183, 16.385], [5.412, 2.484, 14.647], [4.904, 2.386, 20.27]]}, "run_times": ["melt and quench of 2 cells with the learned potential PET-MAD, 64 runs (166 atoms): 1,981 to 5,864 s each on 4 vCPUs (AMD EPYC, Intel Xeon).", "r²SCAN relaxation, 127 runs (166 atoms): 99 to 917 s each on 16 vCPUs (AMD EPYC, Intel Xeon).", "HSE06 single point, 4 runs (166 atoms): 399 to 1,049 s each on 16 vCPUs (AMD EPYC, Intel Xeon)."]}